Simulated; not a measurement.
{"formula": "KAg3Mn(CN)6", "space_group": "P312", "property": "orbital make-up of the electronic states", "method": {"name": "r²SCAN, with Löwdin's projections of the states", "program": "our DFT code", "known_error": "In our tests on 61 crystals, our DFT code and VASP agreed within 0.05 eV on a centre and 1 point on a share nine times in ten, but another choice of orbitals often changes a share by 10 to 60% of itself, and typically moves a centre by 0.1 eV, or by 0.3 for an early metal's d and 0.7 for a metal's p."}, "notes": ["Our DFT code projects the states on free atoms' orbitals, made orthogonal by Löwdin's method, and our own script averages over energy, so counts and shares are approximate.", "A shell's centre is the mean energy of the middle 80% of its filled states, over all its element's atoms, and its marks are the means around their 10% and 90% points. Its count includes its share of the bonds, so a formally empty shell has one too.", "What a shell has below the lowest energy that is counted, as in the 2s bands of N, O and F, is left out, so its count can be short.", "Energies are from the valence-band top, and states are counted down to −12 eV, or −17 for K 3p. A shell may have gaps between its marks, so its centre is a mean and needn't be a level. Weight in a distant band can pull a mark far out, and the centre too.", "The shares of the highest filled and the lowest empty state are means over any states that are degenerate with them. Those within 0.3 eV can differ, since a flatter band nearby can outweigh that state.", "The remaining notes are on the crystal's structure and ground state.", "r²SCAN can choose the wrong magnetic order, or give one to a crystal that really has none."], "caution": "Some of these results are doubtful; see the notes after them.", "structure": {"cell": {"a": 6.757, "c": 8.212}, "sites": [["K", "1a", 0, 0, 0], ["Ag", "3k", 0.8263, 0.1737, 0.5], ["Mn", "1c", "1/3", "2/3", 0], ["C", "6l", 0.3398, 0.0166, 0.2857], ["N", "6l", 0.0756, 0.4066, 0.1643]], "relaxed_in": "r²SCAN", "starting_structure": "a measured one from the Crystallography Open Database"}, "values": {"filled_shells": {"K 3p": {"electrons_per_atom": 6.0, "centre_eV": -12.93, "lower_mark_eV": -13.0, "upper_mark_eV": -12.9}, "Ag 4d": {"electrons_per_atom": 9.7, "centre_eV": -3.62, "lower_mark_eV": -5.6, "upper_mark_eV": -2.4}, "Mn 3d": {"electrons_per_atom": 5.2, "centre_eV": -1.75, "lower_mark_eV": -5.2, "upper_mark_eV": -0.1}, "C 2p": {"electrons_per_atom": 2.5, "centre_eV": -4.19, "lower_mark_eV": -6.8, "upper_mark_eV": -2.7}, "N 2p": {"electrons_per_atom": 3.7, "centre_eV": -4.31, "lower_mark_eV": -6.9, "upper_mark_eV": -2.8}}, "shares_within_0.3_eV_of_the_valence_band_top_percent": {"Mn 3d": 64, "N 2p": 14, "C 2p": 5, "Ag 4d": 1, "the rest": 15}, "shares_within_0.3_eV_of_the_conduction_band_bottom_percent": {"C 2p": 27, "N 2p": 26, "Mn 3d": 2, "Ag 4d": 1, "the rest": 43}, "shares_of_the_highest_filled_state_percent": {"Mn 3d": 57, "N 2p": 14, "C 2p": 7, "Ag 4d": 5, "the rest": 17}, "shares_of_the_lowest_empty_state_percent": {"N 2p": 28, "C 2p": 27, "the rest": 45}}, "ground_state": {"method": "r²SCAN", "program": "our DFT code", "energy_above_hull_meV_per_atom": 298, "magnetic_order": "antiferromagnetic"}, "notes_on_the_results": {"notes": ["The highest energy at which K 3p holds most of the states is −12.89 eV, and the next band begins 4.30 eV above that.", "The rest of the states lies in shells that aren't named, such as most elements' outer s, or in no orbital, as between the atoms. At the conduction-band bottom it is so large that the named shells are a poor description. Most metals' empty p shells aren't projected on, so their neighbours' counts and shares take in part of that weight.", "The remaining notes are on the crystal's structure and ground state.", "Without a U, the gap in r²SCAN of a compound with moments on an open d shell can be several times too narrow."]}, "run_times": {"this_property": ["Our DFT code, r²SCAN single point with density of states (34 atoms, 75 k-points, 400-point k-mesh for the density of states, spin-polarised): 1.9 min on 16 vCPUs (AMD EPYC)."]}}